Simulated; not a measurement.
{"formula": "Li3AlF6", "space_group": "C2/c", "property": "spin–orbit splittings at the band edges", "method": {"name": "r²SCAN with spin–orbit coupling", "program": "dft", "known_error": "In our tests on 11 semiconductors with no atom heavier than tellurium, r²SCAN's split-off energies were typically 5% under the measured ones (in Carrier and Wei, arXiv:cond-mat/0403409), while its gaps are usually too narrow, and its spin splittings have had only one test against measurement (Sakano et al., arXiv:1205.3005)."}, "notes": ["The bands, and so the gap, were made self-consistent with spin–orbit coupling, with no atom moved.", "The crystal has an inversion, which with time reversal keeps every level twofold, so no band's spins are split.", "Coordinates of k are in the reciprocal axes of the conventional cell.", "The remaining notes are on the crystal's structure and ground state.", "The gap of a halide in r²SCAN is typically 25 to 35% too narrow, by our tests."], "values": {"r²SCAN_gap_without_the_coupling_eV": 9.02, "r²SCAN_gap_with_the_coupling_eV": 9.02, "valence_top_at": "zone-boundary point k = (1, 0, 0)", "conduction_bottom_at": "Γ", "valence_spin_splitting_meV": 0, "valence_spin_splitting_coefficient_α_eV_Å": 0, "conduction_spin_splitting_meV": 0, "conduction_spin_splitting_coefficient_α_eV_Å": 0}, "structure": {"cell": {"a": 14.094, "b": 8.365, "c": 9.79, "beta": 94.86}, "sites": [["Li", "4e", 0, 0.1885, 0.25], ["Li", "8f", 0.0225, 0.3493, 0.5394], ["Li", "8f", 0.1407, 0.147, 0.7684], ["Li", "8f", 0.168, 0.2911, 0.0529], ["Li", "8f", 0.2022, 0.1409, 0.4322], ["Al", "4a", 0, 0, 0], ["Al", "8f", 0.1627, 0.4975, 0.2966], ["F", "8f", 0.07, 0.0035, 0.1608], ["F", "8f", 0.0717, 0.1592, 0.437], ["F", "8f", 0.0759, 0.1561, 0.9385], ["F", "8f", 0.0809, 0.4928, 0.9295], ["F", "8f", 0.0955, 0.3436, 0.2024], ["F", "8f", 0.1016, 0.3474, 0.6974], ["F", "8f", 0.2303, 0.3444, 0.8868], ["F", "8f", 0.2352, 0.3494, 0.3922], ["F", "8f", 0.2495, 0.4812, 0.1674]], "relaxed_in": "r²SCAN", "starting_structure": "a calculated one from the Materials Project"}, "ground_state": {"method": "r²SCAN", "program": "dft", "energy_above_hull_meV_per_atom": 0, "magnetic_order": "none"}, "notes_on_the_results": {"notes": ["Without the coupling, neither edge is a threefold level that lies clear of the other bands, so no split-off energy is given."]}, "run_times": {"this_property": ["r²SCAN+SOC single point with band energies (60 atoms, 18 k-points, with a search for the band edges over many further k-points): 30 s on 16 vCPUs (AMD EPYC)."]}}